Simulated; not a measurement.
{"formula": "Mg3Rh4In", "space_group": "R-3m", "property": "orbital make-up of the electronic states", "method": {"name": "r²SCAN, with Löwdin's projections of the states", "program": "our DFT code", "known_error": "In our tests on 61 crystals, our DFT code and VASP agreed within 0.05 eV on a centre and 1 point on a share nine times in ten, but another choice of orbitals often changes a share by 10 to 60% of itself, and typically moves a centre by 0.1 eV, or by 0.3 for an early metal's d and 0.7 for a metal's p."}, "notes": ["Our DFT code projects the states on free atoms' orbitals, made orthogonal by Löwdin's method, and our own script averages over energy, so counts and shares are approximate.", "A shell's centre is the mean energy of the middle 80% of its filled states, over all its element's atoms, and its marks are the means around their 10% and 90% points. Its count includes its share of the bonds, so a formally empty shell has one too.", "Energies are from the Fermi level, and states are counted down to −12 eV, or −17 for In 5s and In 5p. A shell may have gaps between its marks, so its centre is a mean and needn't be a level. Weight in a distant band can pull a mark far out, and the centre too.", "Densities of states are of both spins, and are converged to about 5%, except beside narrow peaks and in dips. Those at the Fermi level are averaged over about 0.1 eV, so beside a steep edge they take in its tail.", "The rest of the states lies in shells that aren't named, such as most elements' outer s, or in no orbital, as between the atoms. Most metals' empty p shells aren't projected on, so their neighbours' counts and shares take in part of that weight.", "These states are calculated without spin–orbit coupling, which would split In 5p."], "structure": {"cell": {"a": 4.415, "c": 21.614}, "sites": [["Mg", "3a", 0, 0, 0], ["Mg", "6c", 0, 0, 0.2515], ["Rh", "6c", 0, 0, 0.1247], ["Rh", "6c", 0, 0, 0.3748], ["In", "3b", 0, 0, 0.5]], "relaxed_in": "r²SCAN", "starting_structure": "a calculated one from the Alexandria database"}, "values": {"filled_shells": {"Rh 4d": {"electrons_per_atom": 8.7, "centre_eV": -1.82, "lower_mark_eV": -3.4, "upper_mark_eV": -0.6}, "In 5s": {"electrons_per_atom": 1.2, "centre_eV": -6.21, "lower_mark_eV": -7.7, "upper_mark_eV": -2.2}, "In 5p": {"electrons_per_atom": 2.3, "centre_eV": -3.24, "lower_mark_eV": -5.1, "upper_mark_eV": -0.8}}, "states_at_the_fermi_level_per_eV_per_atom": 0.42, "mean_states_per_eV_per_atom_in_ranges_from_the_fermi_level": {"−1.5 to 0 eV": 1.41, "−0.3 to 0 eV": 0.45, "0 to 0.3 eV": 0.39, "0 to 1.5 eV": 0.24}, "shares_at_the_fermi_level_percent": {"Rh 4d": 64, "In 5p": 11, "In 5s": 2, "the rest": 23}, "states_at_the_fermi_level_per_eV_per_atom_of_its_element": {"Rh 4d": 0.54, "In 5s": 0.063, "In 5p": 0.36}}, "ground_state": {"method": "r²SCAN", "program": "our DFT code", "energy_above_hull_meV_per_atom": 0, "magnetic_order": "none"}, "notes_on_the_results": {"notes": ["Within 1.5 eV of the Fermi level the density of states, per eV and atom and averaged over about 0.1 eV, is highest (2.31) at −1.00 eV. It stays above half of that from −1.83 to −0.43 eV, which reaches beyond those 1.5 eV. Within 1.5 eV of the Fermi level it is lowest (0.14) at +0.90 eV."]}, "run_times": {"this_property": ["Our DFT code, r²SCAN single point with density of states (8 atoms, 10×10×10 k-mesh, 17×17×17 k-mesh for the density of states): 23 s on 16 vCPUs (AMD EPYC)."]}}